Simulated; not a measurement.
{"formula": "Zn2MoO4(TeO3)", "space_group": "P2_1", "property": "the band gap in LAK, TASK, mTASK or HLE17, semilocal stand-ins for a hybrid", "method": {"name": "a meta-GGA made for gaps, starting from the crystal as relaxed in r²SCAN", "program": "VASP 6.6.1", "settings": {"functional": "TASK"}, "run_in": "TASK", "in_general": "Each meta-GGA is self-consistent on the ground state's structure and magnetic order, without spin–orbit coupling. In our tests against measured gaps, mean errors for s–p semiconductors and wide-gap insulators were: TASK +0.1 and −0.5 eV, mTASK +0.4 and +0.5, LAK −0.2 and −2.4, HLE17 −0.3 and −1.7, and r²SCAN −0.6 and −2.5. All were low for oxides with empty d shells, and TASK averaged −0.7 in oxides and fluorides. VASP gives the levels, and our own scripts find the band edges. Any check in GPAW calls Libxc through a wrapper of our own for LAK and HLE17, and makes some of its PAW files afresh."}, "values": {"band_gap_in_TASK_in_eV": 4.14, "excess_of_the_least_direct_gap_over_the_band_gap_in_TASK_in_eV": 0.04}, "structure": {"cell": {"a": 5.163, "b": 8.43, "c": 7.267, "beta": 99.53}, "sites": [["Zn", "2a", 0.0233, 0, 0.2616], ["Zn", "2a", 0.4476, 0.176, 0.9859], ["Mo", "2a", 0.4227, 0.67, 0.4832], ["Te", "2a", 0.0141, 0.8886, 0.8574], ["O", "2a", 0.1882, 0.346, 0.954], ["O", "2a", 0.2057, 0.6972, 0.8689], ["O", "2a", 0.2212, 0.5204, 0.5522], ["O", "2a", 0.2454, 0.8484, 0.4473], ["O", "2a", 0.2522, 0.9891, 0.0487], ["O", "2a", 0.2872, 0.1935, 0.3453], ["O", "2a", 0.4966, 0.1096, 0.7337]], "relaxed_in": "r²SCAN", "starting_structure": "a measured one from the Crystallography Open Database"}, "notes_on_the_results": {"notes": ["Band gap in TASK, by VASP, on the structure that r²SCAN gave: 4.14 eV, indirect, from a point near k = (0, 0.33, 0) to Γ. At their nearest, the two edges' k-points lie 0.25 Å⁻¹ apart. The least direct gap is 4.18 eV, at a point near k = (0, 0.25, 0). Here k is in the reciprocal axes of the conventional cell.", "Band gap in r²SCAN itself, by our DFT code in the ground state: 3.82 eV, indirect, from a point near k = (0, 0.33, 0) to Γ."]}, "run_times": {"this_calculation": ["VASP, TASK ground state and band-edge search (22 atoms, 36 k-points): 8.9 min on 16 vCPUs (AMD EPYC)."]}}